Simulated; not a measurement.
{"formula": "NaCaFe2Si4O12", "space_group": "P1", "property": "magnetic ground state among collinear orders", "method": {"name": "r²SCAN+U (U = 2.5 eV on Fe)", "program": "dft", "known_error": "On oxides and halides with a U in our tests, it told rightly whether a magnet has a net moment or is an antiferromagnet in 158 of 184, missed measured ordered moments by 0.3 μB on average, and gave an order to 10 of 11 that really have none. Its competing phases and elements may have used any of our builds. Put on one zero, their energies agreed within 0.13 meV per atom in nine of ten, but about one magnetic run in fifty ended in another state."}, "notes": ["The moments are spins alone, and a site's is that within a sphere whose radius is about 0.4 of its atom's shortest bond.", "A label such as Fe1 counts that element's sites, in the structure's order.", "In our tests on oxides, the gap in r²SCAN with a U missed measured ones by 0.5 eV on average, and was about as often too wide as too narrow.", "With a U, an order of the d orbitals can distort a crystal far more than it really does."], "caution": "Some of these results are doubtful; see the notes after them.", "values": {"magnetic_order": "antiferromagnetic", "kind_of_order_is_decided_in_this_method": true, "net_moment_μB_per_formula_unit": 0.0, "site_moments_μB": {"Fe1": [3.46, -3.46], "Fe2": [4.02, -4.02], "O2": [0.1, -0.1], "O11": [0.04, -0.04], "O8": [0.04, -0.04], "O5": [0.07, -0.07], "O1": [0.04, -0.04], "O7": [0.09, -0.09], "O6": [0.1, -0.1]}, "list_of_orders": [{"order": "spins opposed in none of the Fe–Fe pairs at 3.16 Å and all at 5.57 Å", "energy_meV_per_magnetic_atom": -4.1}, {"order": "spins opposed in none of the Fe–Fe pairs at 3.16 Å and half at 5.57 Å", "energy_meV_per_magnetic_atom": -2.1}, {"order": "parallel spins", "energy_meV_per_magnetic_atom": 0}, {"order": "spins opposed in half of the Fe–Fe pairs at 3.16 Å and half at 5.57 Å", "energy_meV_per_magnetic_atom": 0.9}, {"order": "the ground state's order (spins opposed in half of the Fe–Fe pairs at 3.16 Å and all at 5.57 Å)", "energy_meV_per_magnetic_atom": 1.4}, {"order": "spins opposed in all of the Fe–Fe pairs at 3.16 Å and none at 5.57 Å", "energy_meV_per_magnetic_atom": 7.1}]}, "structure": {"cell": {"a": 5.29, "b": 6.563, "c": 6.64, "alpha": 84.57, "beta": 77.97, "gamma": 77.97}, "sites": [["Na", "1a", 0, 0, 0], ["Ca", "1a", 0.5083, 0.6037, 0.4039], ["Fe", "1a", 0.0055, 0.3942, 0.6105], ["Fe", "1a", 0.4985, 0.201, 0.8029], ["Si", "1a", 0.0196, 0.4977, 0.082], ["Si", "1a", 0.4925, 0.1039, 0.319], ["Si", "1a", 0.5122, 0.6819, 0.9019], ["Si", "1a", 0.9841, 0.9232, 0.5038], ["O", "1a", 0.0701, 0.6896, 0.5907], ["O", "1a", 0.1215, 0.3299, 0.906], ["O", "1a", 0.248, 0.6396, 0.0738], ["O", "1a", 0.2589, 0.9656, 0.3432], ["O", "1a", 0.413, 0.2689, 0.4981], ["O", "1a", 0.4399, 0.9153, 0.8074], ["O", "1a", 0.5651, 0.1924, 0.0861], ["O", "1a", 0.5905, 0.5021, 0.7374], ["O", "1a", 0.7474, 0.6625, 0.0357], ["O", "1a", 0.7561, 0.93, 0.3641], ["O", "1a", 0.8844, 0.1027, 0.6693], ["O", "1a", 0.9299, 0.4105, 0.3112]], "relaxed_in": "r²SCAN+U (U = 2.5 eV on Fe)", "starting_structure": "a calculated one from the Materials Project"}, "ground_state": {"method": "r²SCAN+U", "program": "dft", "energy_above_hull_meV_per_atom": 1}, "notes_on_the_results": {"notes": ["By their coarse meshes of k-points, the list's energies can be several meV off.", "The crystal's relaxation began in space group C2 with 20 atoms in the primitive cell, and didn't keep that symmetry.", "Spins are parallel out to 3.12 Å, and opposed in all of the Fe1–Fe2 pairs at 3.18 Å. The spins form (101) layers 1.4 to 3.0 Å apart, two up and two down.", "This is the lowest state found from 11 collinear starts. The list's distances and energies, per Fe, are from rougher runs with fewer k-points, on the structure to which parallel spins first relaxed. With the two compared states relaxed and with the full k-points, this state lies 2.1 meV per Fe below parallel spins. The order that is lowest in the list ends 4.4 meV per Fe above this one. It seems to lack the change of structure that this one has. So that difference may be no coupling of the spins, and the pattern of the opposed spins is in doubt. The list leaves out further states, from +2.6 up.", "Parallel spins gain 6.4 meV per Fe by a distortion that changes the crystal's symmetry, to which an opposed order led, and the comparison allows for that.", "The electrons with a U may settle in several states, and this is the lowest that a search found in this cell. The orbitals with a U have less symmetry than the starting structure, and the atoms were free to follow."]}}